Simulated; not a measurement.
{"title": "CH₃* + H* → CH₄(g), at the two atoms of the upper terrace's last dimer (Ge–CH₃ and Ge–H) on otherwise H-covered Si(001)-2×1 with rebonded SB steps", "sort": "recombinative desorption", "process": "epitaxy on Si from the vapour, or its doping, pretreatment or contamination", "equation": "CH₃* + H* → CH₄(g)", "surface": "H-covered Si(001)-2×1 with rebonded SB steps: a strip of the top layer, three dimers long, that repeats every eight surface spacings. The steps cross its dimer rows, and the lower terrace's first atoms are bonded to their edges. Each dangling bond bears H, except at the reacting site. The site is the two atoms of the upper terrace's last dimer (Ge and Ge), of which the first bears CH₃ and the second H. In the equation, * marks a group on the surface.", "series": [{"series": "recombinative desorption, as the reaction changes (crystal: Si; face: (001)-2×1 with rebonded SB steps; cover of the other sites: H; site: the two atoms of the upper terrace's last dimer; site's atoms: Ge and Ge)", "what_changes": "the reaction", "here": "CH₃* + H* → CH₄(g), at the two atoms of the upper terrace's last dimer (Ge–CH₃ and Ge–H)"}, {"series": "recombinative desorption, as the site changes (reaction: CH₃* + H* → CH₄(g); crystal: Si; face: (001)-2×1 with rebonded SB steps; cover of the other sites: H; site's atoms: Ge and Ge)", "what_changes": "the site", "here": "at the two atoms of the upper terrace's last dimer (Ge–CH₃ and Ge–H)"}, {"series": "recombinative desorption, as the site's atoms change (reaction: CH₃* + H* → CH₄(g); crystal: Si; face: (001)-2×1 with rebonded SB steps; cover of the other sites: H; site: the two atoms of the upper terrace's last dimer)", "what_changes": "the site's atoms", "here": "at the two atoms of the upper terrace's last dimer (Ge–CH₃ and Ge–H)"}, {"series": "recombinative desorption, as the cover of the other sites changes (reaction: CH₃* + H* → CH₄(g); crystal: Si; face: (001)-2×1 with rebonded SB steps; at the two atoms of the upper terrace's last dimer (Ge–CH₃ and Ge–H))", "what_changes": "the cover of the other sites", "here": "H"}], "method": {"slab": "The slab has 7 atomic layers, and was built at the bulk's r²SCAN+rVV10 lattice constants. Its lowest two layers are held, as is the underside's ending of H. The top's reconstruction and cover were chosen, and weren't tested against others. For this record DFT relaxed all but the 128 held atoms of the slab's 299 (Ge₂Si₂₀₂CH₉₄), in a periodic cell of 15.37 by 30.75 Å at 90° (4.73 nm²) that is 25 Å high.", "dft": "Plane-wave PAW DFT in our DFT code, with a cutoff of 510 eV (around which the plane waves fade out), the single k-point (0.25, 0.25), Gaussian smearing of 0.02 eV and a dipole correction. Each gas is one molecule in a box, at the same cutoff. Structures were converged on r²SCAN+rVV10's own forces, to 0.03 eV/Å unless a doubt says otherwise, by our optimiser, in which a learned potential only chooses the next point. Each energy is then a single point with a search for lower electronic states, magnetic ones included. The values in HSE06-D3(BJ), rev-vdW-DF2 and RPBE are such single points on r²SCAN+rVV10's structures, and not those methods' own minima or saddles. RPBE has no dispersion term, so can put a state that dispersion binds, as it does a large adsorbed molecule, far too high.", "search": "Paths were searched with the potential PET-MAD (PET-MAD-S 1.6, learned from r²SCAN without spin), with D3(BJ) added. From 2 choices of reacting atoms it relaxed 191 poses with the bonds half made, tried to climb from 6 of them to saddles, and drove the bonds from 20 other starts, and found 25 paths, repeats included. One of the lowest paths was then tried in DFT. Each saddle has a negative curvature in DFT, and was followed down on both sides. A lower path, or another reaction altogether, may exist.", "clusters": "A value “on a cluster” is the slab's in HSE06-D3(BJ), plus the named method's less HSE06-D3(BJ)'s on CH16Ge2Si7, which is cut from each structure around the reacting atoms, with H on its 12 cut bonds. A gas is its own cluster. Those runs are our DFT code's, all-electron and scalar-relativistic, with the functionals in x2c-TZVPPall with added diffuse functions, and with no counterpoise correction. CCSD(T) is on restricted Hartree–Fock orbitals, with a frozen core and frozen natural orbitals, in x2c-TZVPPall, and MP2 adds the step to x2c-QZVPPall with diffuse functions, without extrapolating. Whatever the cluster leaves out, such as most of a molecule's binding by dispersion, stays the hybrid's. As a test of the cut, the change from r²SCAN+rVV10 to HSE06-D3(BJ) in the barrier differs by 0.01 eV between cluster and slab, or 0% of that value.", "zero_point_terms": "They are harmonic, from the vibrations of 11 atoms at and around the reacting bonds, with all the others held. Each is for r²SCAN+rVV10's own states, and needn't suit a method whose value is between others."}, "known_errors": ["This sort of step missed our check against measurements. Against 6 measured barriers to the desorption of H₂ from Si, Ge and diamond, and of HCl and HBr from Ge, with zero-point terms added and the lowest of our mechanisms for each, r²SCAN+rVV10 was off by 0.33 eV on average (15% of their mean size), and too high in 4. On the same structures the error was 0.34 eV (15%) in HSE06-D3(BJ), 0.43 eV (19%) in rev-vdW-DF2, 0.49 eV (21%) in RPBE. Of 8 differences over 0.3 eV between those cases, r²SCAN+rVV10 had the right sign in 8, and was off by 0.63 eV (39%) on average. Most of the references rest on desorption peaks with an assumed prefactor, and are uncertain by about 15%. The largest misses, on diamond, are each for one mechanism. ", "In 94 random steps of this kind, a second search with two to four times the tries found a path more than 0.1 eV lower, or one with no barrier, in 6, where barriers averaged 1.0 eV. Six slower ones hadn't ended, and neither search can find a mechanism that wasn't among its routes.", "On our structures, mostly of non-metals, VASP's single points repeated 133 of r²SCAN+rVV10's barriers to 0.008 eV on average (1% of their mean size), and 159 reaction energies to 0.012 eV (1%). A finer k-mesh moved such values by under 0.01 eV on average (under 1%), and by 0.17 eV at most.", "Energies are electronic ones, extrapolated to no smearing, with no zero-point, thermal or entropy terms and no spin–orbit coupling. They hold for this slab and coverage, and the slab's size wasn't varied for this case."], "reacting_bonds": {"site_and_mechanism": "the two groups join and leave", "bonds_to_form": ["C296–H295"], "bonds_to_break": ["Ge3–C296", "Ge4–H295"], "pairs_that_the_search_drew_together": ["Ge3–H295"]}, "outcome": "One saddle was found on the path.", "values": [{"quantity": "barrier", "definition": "The energy of the saddle less that of the surface before the step.", "eV": {"r²SCAN+rVV10": 2.36, "CCSD(T) on a cluster": 2.62, "HSE06-D3(BJ)": 2.41, "rev-vdW-DF2": 2.14, "RPBE": 2.18, "ωB97M-V on a cluster": 2.7}, "agreement": "The slab's 3 methods with dispersion span 0.27 eV, or 11% of r²SCAN+rVV10's value.", "zero_point_term_to_add_eV": {"r²SCAN+rVV10": -0.1}}, {"quantity": "reverse barrier", "definition": "The energy of the saddle less that of the path's end.", "eV": {"r²SCAN+rVV10": 1.42, "CCSD(T) on a cluster": 1.68, "HSE06-D3(BJ)": 1.5, "rev-vdW-DF2": 1.5, "RPBE": 1.56, "ωB97M-V on a cluster": 1.67}, "agreement": "The slab's 3 methods with dispersion span 0.08 eV, or 6% of r²SCAN+rVV10's value.", "zero_point_term_to_add_eV": {"r²SCAN+rVV10": -0.14}}, {"quantity": "reaction energy", "definition": "The energy of the products apart less that of the surface before the step. It's negative where the step releases energy. The surface after is the lowest of 3 relaxed forms.", "eV": {"r²SCAN+rVV10": 1.11, "CCSD(T) on a cluster": 1.11, "HSE06-D3(BJ)": 1.11, "rev-vdW-DF2": 0.8, "RPBE": 0.52, "ωB97M-V on a cluster": 1.23}, "agreement": "The slab's 3 methods with dispersion agree on the sign, and span 0.31 eV, or 28% of r²SCAN+rVV10's value. RPBE, without dispersion, has the same sign as r²SCAN+rVV10.", "zero_point_term_to_add_eV": {"r²SCAN+rVV10": 0.01}}, {"quantity": "reaction energy before anything leaves", "definition": "The energy of the path's end less that of the surface before the step.", "eV": {"r²SCAN+rVV10": 0.95, "CCSD(T) on a cluster": 0.95, "HSE06-D3(BJ)": 0.91, "rev-vdW-DF2": 0.64, "RPBE": 0.62, "ωB97M-V on a cluster": 1.03}, "agreement": "The slab's 3 methods with dispersion agree on the sign, and span 0.31 eV, or 33% of r²SCAN+rVV10's value. RPBE, without dispersion, has the same sign as r²SCAN+rVV10.", "zero_point_term_to_add_eV": {"r²SCAN+rVV10": 0.05}}, {"quantity": "desorption energy of what leaves", "definition": "The energy of the products apart less that of the path's end. It includes the surface's relaxation afterwards, and no barrier to it was searched for.", "eV": {"r²SCAN+rVV10": 0.16, "CCSD(T) on a cluster": 0.17, "HSE06-D3(BJ)": 0.2, "rev-vdW-DF2": 0.16, "RPBE": -0.1, "ωB97M-V on a cluster": 0.2}, "agreement": "The slab's 3 methods with dispersion agree on the sign, and span 0.04 eV, or 25% of r²SCAN+rVV10's value. RPBE, without dispersion, has the opposite sign to r²SCAN+rVV10.", "zero_point_term_to_add_eV": {"r²SCAN+rVV10": -0.03}}], "rate_constants": {"about": "log₁₀ of rates in s⁻¹ over one saddle at one site, by harmonic transition-state theory. Each takes its method's energies, and r²SCAN+rVV10's quantum vibrations of the atoms that the zero-point terms cover, with those under 50 cm⁻¹ raised to that. The spread is that of the methods with dispersion. It isn't the whole error, since tunnelling, other paths, anharmonic motion and the other atoms' entropy are left out. None is given where a barrier is too low for the theory, or from a molecule that the method binds by under 3kT. They haven't been checked against measurements, and aren't rates of growth or etching.", "tables": [{"of": "From the surface before the step over the saddle.", "rates": [{"celsius": 400, "log10_per_second": {"r²SCAN+rVV10": -3.8, "CCSD(T) on a cluster": -5.7, "HSE06-D3(BJ)": -4.1, "rev-vdW-DF2": -2.1, "RPBE": -2.4, "ωB97M-V on a cluster": -6.3}, "spread_in_decades": 4.2}, {"celsius": 600, "log10_per_second": {"r²SCAN+rVV10": 0.2, "CCSD(T) on a cluster": -1.3, "HSE06-D3(BJ)": -0.1, "rev-vdW-DF2": 1.5, "RPBE": 1.3, "ωB97M-V on a cluster": -1.8}, "spread_in_decades": 3.3}, {"celsius": 800, "log10_per_second": {"r²SCAN+rVV10": 2.7, "CCSD(T) on a cluster": 1.5, "HSE06-D3(BJ)": 2.5, "rev-vdW-DF2": 3.8, "RPBE": 3.6, "ωB97M-V on a cluster": 1.1}, "spread_in_decades": 2.7}, {"celsius": 1000, "log10_per_second": {"r²SCAN+rVV10": 4.4, "CCSD(T) on a cluster": 3.4, "HSE06-D3(BJ)": 4.2, "rev-vdW-DF2": 5.3, "RPBE": 5.1, "ωB97M-V on a cluster": 3.1}, "spread_in_decades": 2.2}]}]}, "states": {"about": "All of these are r²SCAN+rVV10's, unless a key names another method. An atom's number is its place in the cell, and a bonded neighbour is any atom within about 1.3 times the sum of the covalent radii, which at a saddle can be a mere contact. Energies count from the surface before the step, with any arriving gas far away. An imaginary wavenumber is from DFT's curvature along a direction that the optimiser's model gave, so its size is a lower limit. Stiff vibrations are the harmonic ones above 1300 cm⁻¹, of the atoms around the reacting bonds alone. Bader's charges are left out where their basins were doubtful, and on a slab with covalent bonds between like atoms, where their signs can mislead. Löwdin's are on another scale, and are too positive by the electrons that their orbitals miss, as their mean shows. A slab's gap and edges are those of the whole thin slab at its k-points, surface states and underside included, so they aren't the material's own. Those points omit Γ, so they can overstate even the slab's gap, and serve only to compare states. Where a molecule has no bound empty level, its LUMO is a state of its box. The dipole is the whole cell's, and is positive where its positive end is on top.", "in_order": [{"state": "the surface before the step", "is": "a minimum", "energy_eV": 0.0, "lengths_Å": {"C296–H295": 3.75, "Ge3–C296": 1.97, "Ge4–H295": 1.54, "Ge3–H295": 3.35}, "stiff_vibrations_per_cm": [1449, 1451, 2035, 3032, 3127, 3133], "bonded_neighbours_Å": {"Ge3": "C296 1.97, Si27 2.49, Si31 2.50, Ge4 2.51", "Ge4": "H295 1.54, Si28 2.48, Si32 2.49, Ge3 2.51", "H295": "Ge4 1.54", "C296": "H297 1.09, H298 1.09, H299 1.09, Ge3 1.97"}, "loewdin_charges_e": {"Ge3": 0.27, "Ge4": 0.04, "H295": -0.02, "C296": -0.68, "mean of all atoms": 0.04}, "gap_eV": {"r²SCAN+rVV10": 1.43, "HSE06-D3(BJ)": 1.86}, "band_edges_from_the_vacuum_eV": {"r²SCAN+rVV10": {"highest_filled": -5.23, "lowest_empty": -3.8}, "HSE06-D3(BJ)": {"highest_filled": -5.47, "lowest_empty": -3.61}}, "dipole_e_Å": 0.6}, {"state": "the path's start", "is": "a minimum", "energy_eV": 0.0, "lengths_Å": {"C296–H295": 3.73, "Ge3–C296": 1.97, "Ge4–H295": 1.54, "Ge3–H295": 3.36}}, {"state": "the saddle", "is": "a saddle", "energy_eV": 2.36, "lengths_Å": {"C296–H295": 1.46, "Ge3–C296": 2.22, "Ge4–H295": 1.92, "Ge3–H295": 1.85}, "angles_deg": {"Ge3–C296–H295": 56, "Ge4–H295–C296": 169}, "imaginary_wavenumber_per_cm": 1318, "stiff_vibrations_per_cm": [1340, 1428, 1463, 3006, 3089, 3145], "bonded_neighbours_Å": {"Ge3": "H295 1.85, C296 2.22, Si27 2.50, Si31 2.51, Ge4 2.55", "Ge4": "H295 1.92, Si32 2.53, Si28 2.53, Ge3 2.55", "H295": "Ge3 1.85, Ge4 1.92", "C296": "H297 1.09, H299 1.09, H298 1.09, Ge3 2.22"}, "loewdin_charges_e": {"Ge3": 0.23, "Ge4": -0.19, "H295": 0.18, "C296": -0.66, "mean of all atoms": 0.04}, "gap_eV": {"r²SCAN+rVV10": 1.23, "HSE06-D3(BJ)": 1.59}, "dipole_e_Å": 0.69}, {"state": "the path's end", "is": "a minimum", "energy_eV": 0.95, "lengths_Å": {"C296–H295": 1.09, "Ge3–C296": 3.58, "Ge4–H295": 4.3, "Ge3–H295": 3.26}, "bonded_neighbours_Å": {"Ge3": "Si27 2.45, Si31 2.50, Ge4 2.48", "Ge4": "Ge3 2.48, Si28 2.57, Si32 2.57", "H295": "C296 1.09", "C296": "H299 1.09, H297 1.09, H295 1.09, H298 1.09"}, "loewdin_charges_e": {"Ge3": 0.17, "Ge4": -0.14, "H295": 0.2, "C296": -0.64, "mean of all atoms": 0.04}, "gap_eV": {"r²SCAN+rVV10": 0.98, "HSE06-D3(BJ)": 1.34}, "dipole_e_Å": 0.46}, {"state": "the surface after the step", "is": "a minimum", "bonded_neighbours_Å": {"Ge3": "Ge4 2.47, Si27 2.56, Si31 2.57", "Ge4": "Si28 2.45, Si32 2.50, Ge3 2.47"}, "loewdin_charges_e": {"Ge3": -0.14, "Ge4": 0.16, "mean of all atoms": 0.04}, "gap_eV": {"r²SCAN+rVV10": 0.93, "HSE06-D3(BJ)": 1.29}, "band_edges_from_the_vacuum_eV": {"r²SCAN+rVV10": {"highest_filled": -5.04, "lowest_empty": -4.11}, "HSE06-D3(BJ)": {"highest_filled": -5.2, "lowest_empty": -3.92}}, "dipole_e_Å": 0.41}, {"state": "the leaving gas", "is": "a molecule of CH₄", "lengths_Å": {"C296–H295": 1.09}, "bonded_neighbours_Å": {"H295": "C296 1.09", "C296": "H297 1.09, H299 1.09, H295 1.09, H298 1.09"}, "loewdin_charges_e": {"H295": 0.21, "C296": -0.65, "mean of all atoms": 0.04}, "homo_lumo_gap_eV": {"r²SCAN+rVV10": 9.73, "HSE06-D3(BJ)": 10.18}}]}, "structures": {"about": "Positions in Å of the reacting groups and the atoms that hold them, with the vacuum along +z. The slab is periodic in its plane, so two bonded atoms may be printed a cell apart. The minima and saddles are r²SCAN+rVV10's.", "the path's start": "Ge3 8.34 15.07 14.98; Ge4 10.86 15.07 14.95; Si27 7.74 13.11 13.57; Si28 11.48 13.11 13.57; Si31 7.79 17.21 13.81; Si32 11.43 17.21 13.81; H295 11.38 15.07 16.40; C296 7.68 15.07 16.84; H297 8.01 15.97 17.34; H298 6.59 15.04 16.83; H299 8.06 14.19 17.36", "the saddle": "Ge3 8.50 15.09 14.73; Ge4 11.01 15.07 15.15; Si27 7.73 13.03 13.55; Si28 11.48 13.12 13.60; Si31 7.78 17.30 13.78; Si32 11.43 17.19 13.83; H295 9.47 15.10 16.30; C296 8.15 15.15 16.93; H297 8.36 16.09 17.43; H298 7.07 15.09 16.75; H299 8.43 14.29 17.54", "the path's end": "Ge3 8.68 15.05 14.57; Ge4 11.05 15.06 15.28; Si27 7.71 13.03 13.56; Si28 11.49 13.14 13.63; Si31 7.80 17.25 13.77; Si32 11.43 17.15 13.84; H295 7.46 16.25 17.34; C296 6.41 16.06 17.14; H297 5.96 16.96 16.70; H298 6.30 15.23 16.44; H299 5.90 15.82 18.07"}, "run_times": ["relaxations with the learned potential PET-MAD and D3(BJ) (299 atoms): 85 s on 8 vCPUs (Intel Xeon).", "search for the step's paths with the learned potential PET-MAD and D3(BJ) (299 atoms): 7,618 s on 16 vCPUs (AMD EPYC).", "r²SCAN+rVV10 relaxation in our DFT code, with the learned potential PET-MAD choosing the steps, 4 runs (294 to 299 atoms): 268 to 631 s each on 16 vCPUs (AMD EPYC, Intel Xeon).", "a run of our DFT code that needed more memory, 7 runs (294 to 299 atoms): 183 to 613 s each on 16 vCPUs (AMD EPYC, Intel Xeon).", "r²SCAN+rVV10 single point in our DFT code, with a search for lower electronic states, 8 runs (294 to 299 atoms): 361 to 1,357 s each on 32 vCPUs (Intel Xeon).", "r²SCAN+rVV10 search for saddles and their ends in our DFT code, with the learned potential PET-MAD choosing the steps (299 atoms): 7,342 s on 32 vCPUs (Intel Xeon).", "r²SCAN+rVV10 relaxation of a molecule in our DFT code, with the learned potential PET-MAD choosing the steps (5 atoms): 25 s on 8 vCPUs (Intel Xeon).", "r²SCAN+rVV10 single point of a molecule in our DFT code, with a search for lower electronic states (5 atoms): 25 s on 8 vCPUs (Intel Xeon).", "rev-vdW-DF2 single point of a molecule in our DFT code, with a search for lower electronic states (5 atoms): 19 s on 8 vCPUs (Intel Xeon).", "RPBE single point of a molecule in our DFT code, with a search for lower electronic states (5 atoms): 12 s on 8 vCPUs (Intel Xeon).", "HSE06-D3(BJ) single point of a molecule in our DFT code, with a search for lower electronic states (5 atoms): 21 s on 8 vCPUs (Intel Xeon).", "rev-vdW-DF2 single point in our DFT code, with a search for lower electronic states (299 atoms): 125 s on 32 vCPUs (AMD EPYC).", "RPBE single point in our DFT code, with a search for lower electronic states (299 atoms): 278 s on 16 vCPUs (Intel Xeon).", "HSE06-D3(BJ) single point in our DFT code, with a search for lower electronic states (299 atoms): 2,542 s on 32 vCPUs (AMD EPYC 9755).", "rev-vdW-DF2 single points on 3 structures in our DFT code, with a search for lower electronic states (299 atoms): 1,046 s on 32 vCPUs (AMD EPYC 9755).", "RPBE single points on 3 structures in our DFT code, with a search for lower electronic states (299 atoms): 1,758 s on 16 vCPUs (Intel Xeon).", "HSE06-D3(BJ) single points on 3 structures in our DFT code, with a search for lower electronic states (299 atoms): 4,023 s on 32 vCPUs (Intel Xeon).", "r²SCAN+rVV10 force constants by finite differences in our DFT code, 4 runs (294 to 299 atoms): 2,285 to 5,233 s each on 16 vCPUs (AMD EPYC, AMD EPYC 9R45, Intel Xeon).", "r²SCAN+rVV10 force constants by finite differences in our DFT code (5 atoms): 112 s on 8 vCPUs (Intel Xeon).", "single points of a molecule or a capped cluster in HSE06-D3(BJ), ωB97M-V, r²SCAN+rVV10, in a triple-zeta basis, in our DFT code, 5 runs (5 to 26 atoms): 11 to 136 s each on 8 vCPUs (Intel Xeon).", "CCSD(T) of a molecule or a capped cluster in a triple-zeta basis, with MP2 in a quadruple-zeta one, in our DFT code, 4 runs (21 to 26 atoms): 258 to 366 s each on 32 vCPUs (AMD EPYC 9755, Intel Xeon).", "CCSD(T) of a molecule or a capped cluster in a triple-zeta basis, with MP2 in a quadruple-zeta one, in our DFT code (5 atoms): 14 s on 8 vCPUs (Intel Xeon)."]}